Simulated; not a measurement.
{"formula": "La4AsTe2S", "space_group": "P2/m", "property": "orbital make-up of the electronic states", "method": {"name": "r²SCAN+rVV10, with Löwdin's projections of the states", "program": "our DFT code", "known_error": "In our tests on 61 crystals, our DFT code and VASP agreed within 0.05 eV on a centre and 1 point on a share nine times in ten, but another choice of orbitals often changes a share by 10 to 60% of itself, and typically moves a centre by 0.1 eV, or by 0.3 for an early metal's d and 0.7 for a metal's p."}, "notes": ["Our DFT code projects the states on free atoms' orbitals, made orthogonal by Löwdin's method, and our own script averages over energy, so counts and shares are approximate.", "A shell's centre is the mean energy of the middle 80% of its filled states, over all its element's atoms, and its marks are the means around their 10% and 90% points. Its count includes its share of the bonds, so a formally empty shell has one too.", "Energies are from the Fermi level, and states are counted down to −12 eV, or −17 for La 5d, As 4s, As 4p, Te 5s, Te 5p and S 3p. A shell may have gaps between its marks, so its centre is a mean and needn't be a level. Weight in a distant band can pull a mark far out, and the centre too.", "Densities of states are of both spins, and are converged to about 5%, except beside narrow peaks and in dips. Those at the Fermi level are averaged over about 0.1 eV, so beside a steep edge they take in its tail.", "The rest of the states lies in shells that aren't named, such as most elements' outer s, or in no orbital, as between the atoms. Most metals' empty p shells aren't projected on, so their neighbours' counts and shares take in part of that weight.", "The d shell of La is wide enough to take in part of the neighbours' states, so its weight in the filled states and at the Fermi level can be too high.", "The f shell of La is empty in the free atom, so its count is mixed in from other states, and its weight in the filled states and at the Fermi level depends much on the projection.", "These states are calculated without spin–orbit coupling, which would split Te 5p."], "structure": {"cell": {"a": 7.556, "b": 4.362, "c": 7.802, "beta": 108.8}, "sites": [["La", "2m", 0.2647, 0, 0.7842], ["La", "2n", 0.243, 0.5, 0.2193], ["As", "1a", 0, 0, 0], ["Te", "1f", 0, 0.5, 0.5], ["Te", "1g", 0.5, 0, 0.5], ["S", "1e", 0.5, 0.5, 0]], "relaxed_in": "r²SCAN+rVV10", "starting_structure": "a calculated one from the Alexandria database"}, "values": {"filled_shells": {"La 5d": {"electrons_per_atom": 2.1, "centre_eV": null, "lower_mark_eV": null, "upper_mark_eV": -0.3}, "La 4f": {"electrons_per_atom": 0.2, "centre_eV": -2.26, "lower_mark_eV": -4.9, "upper_mark_eV": -0.2}, "As 4s": {"electrons_per_atom": 1.4, "centre_eV": -10.65, "lower_mark_eV": -10.7, "upper_mark_eV": -10.6}, "As 4p": {"electrons_per_atom": 3.7, "centre_eV": -2.73, "lower_mark_eV": -3.7, "upper_mark_eV": -2.3}, "Te 5s": {"electrons_per_atom": 1.6, "centre_eV": -11.95, "lower_mark_eV": -12.1, "upper_mark_eV": -11.7}, "Te 5p": {"electrons_per_atom": 4.4, "centre_eV": -3.64, "lower_mark_eV": -4.6, "upper_mark_eV": -2.7}, "S 3p": {"electrons_per_atom": 4.5, "centre_eV": -4.66, "lower_mark_eV": -5.1, "upper_mark_eV": -3.8}}, "states_at_the_fermi_level_per_eV_per_atom": 0.44, "mean_states_per_eV_per_atom_in_ranges_from_the_fermi_level": {"−1.5 to 0 eV": 0.25, "−0.3 to 0 eV": 0.41, "0 to 0.3 eV": 0.43, "0 to 1.5 eV": 1.04}, "shares_at_the_fermi_level_percent": {"La 5d": 74, "La 4f": 14, "Te 5p": 4, "As 4p": 2, "S 3p": 1, "the rest": 5}, "states_at_the_fermi_level_per_eV_per_atom_of_its_element": {"La 5d": 0.66, "La 4f": 0.12, "As 4s": 0.003, "As 4p": 0.061, "Te 5s": 0.002, "Te 5p": 0.07, "S 3p": 0.035}}, "ground_state": {"method": "r²SCAN+rVV10", "program": "our DFT code", "energy_above_hull_meV_per_atom": 7, "magnetic_order": "none"}, "notes_on_the_results": {"notes": ["Part of La 5d lies far down, among the s bands, which pull its lower mark down to −8.5 eV, and can pull its centre too, which comes out at −3.00 eV, so neither is given as a value.", "Within 1.5 eV of the Fermi level the density of states, per eV and atom and averaged over about 0.1 eV, is highest (4.14) at the upper end of that range. Unaveraged, it is under 0.002, as in a gap or a very light band, from about −1.87 to −1.37 eV."]}, "run_times": {"this_property": ["Our DFT code, r²SCAN+rVV10 single point with density of states (8 atoms, 200 k-points, 1,215-point k-mesh for the density of states): 39 s on 16 vCPUs (AMD EPYC)."]}}